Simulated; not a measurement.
{"formula": "Y5Co2Au", "space_group": "I4/mcm", "property": "orbital make-up of the electronic states", "method": {"name": "r²SCAN, with Löwdin's projections of the states", "program": "our DFT code", "known_error": "In our tests on 61 crystals, our DFT code and VASP agreed within 0.05 eV on a centre and 1 point on a share nine times in ten, but another choice of orbitals often changes a share by 10 to 60% of itself, and typically moves a centre by 0.1 eV, or by 0.3 for an early metal's d and 0.7 for a metal's p."}, "notes": ["Our DFT code projects the states on free atoms' orbitals, made orthogonal by Löwdin's method, and our own script averages over energy, so counts and shares are approximate.", "A shell's centre is the mean energy of the middle 80% of its filled states, over all its element's atoms, and its marks are the means around their 10% and 90% points. Its count includes its share of the bonds, so a formally empty shell has one too.", "Energies are from the Fermi level, and states are counted down to −12 eV, or −17 for Y 4d. A shell may have gaps between its marks, so its centre is a mean and needn't be a level. Weight in a distant band can pull a mark far out, and the centre too.", "Densities of states are of both spins, and are converged to about 5%, except beside narrow peaks and in dips. Those at the Fermi level are averaged over about 0.1 eV, so beside a steep edge they take in its tail.", "The rest of the states lies in shells that aren't named, such as most elements' outer s, or in no orbital, as between the atoms. Most metals' empty p shells aren't projected on, so their neighbours' counts and shares take in part of that weight.", "The d shell of Y is wide enough to take in part of the neighbours' states, so its weight in the filled states and at the Fermi level can be too high.", "These states are calculated without spin–orbit coupling, which would split Au 5d.", "The remaining notes are on the crystal's structure and ground state.", "r²SCAN puts the magnetic metals Cr, Fe and Co too low in energy beside many of their compounds, so one that has been made can seem unstable, most of all where that element is among its competing phases.", "r²SCAN can give a metal moments that are too large, or that the real one lacks, and can choose the wrong order."], "caution": "The crystal's structure or ground state is in some doubt; see the notes after the results.", "values": {"filled_shells": {"Y 4d": {"electrons_per_atom": 2.1, "centre_eV": -1.65, "lower_mark_eV": -4.2, "upper_mark_eV": -0.3}, "Co 3d": {"electrons_per_atom": 7.9, "centre_eV": -1.93, "lower_mark_eV": -3.1, "upper_mark_eV": -0.8}, "Au 5d": {"electrons_per_atom": 9.5, "centre_eV": -5.04, "lower_mark_eV": -5.2, "upper_mark_eV": -4.9}}, "states_at_the_fermi_level_per_eV_per_atom": 0.83, "mean_states_per_eV_per_atom_in_ranges_from_the_fermi_level": {"−1.5 to 0 eV": 0.97, "−0.3 to 0 eV": 0.8, "0 to 0.3 eV": 0.87, "0 to 1.5 eV": 1.23}, "shares_at_the_fermi_level_percent": {"Y 4d": 67, "Co 3d": 14, "Au 5d": 1, "the rest": 18}, "states_at_the_fermi_level_per_eV_per_atom_of_its_element": {"Y 4d": 0.89, "Co 3d": 0.45, "Au 5d": 0.051}}, "structure": {"cell": {"a": 7.314, "c": 14.276}, "sites": [["Y", "4c", 0, 0, 0], ["Y", "16l", 0.1749, 0.6749, 0.1396], ["Co", "8h", 0.3926, 0.8926, 0], ["Au", "4a", 0, 0, 0.25]], "relaxed_in": "r²SCAN", "starting_structure": "a calculated one from the Alexandria database"}, "ground_state": {"method": "r²SCAN", "program": "our DFT code", "energy_above_hull_meV_per_atom": 36, "magnetic_order": "antiferromagnetic"}, "notes_on_the_results": {"notes": ["Within 1.5 eV of the Fermi level the density of states, per eV and atom and averaged over about 0.1 eV, is highest (1.66) at +0.85 eV. Within 1.5 eV of the Fermi level it is lowest (0.66) at −1.45 eV.", "The remaining notes are on the crystal's structure and ground state.", "In its magnetic order, a distortion strains the crystal by up to 0.2%, which is averaged out in the structure that is given."]}, "run_times": {"this_property": ["Our DFT code, r²SCAN single point with density of states, 2 runs (32 atoms, 100 k-points, 448-point k-mesh for the density of states, spin-polarised): 5.7 to 13 min each on 16 vCPUs (AMD EPYC)."]}}